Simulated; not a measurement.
{"formula": "InAlSeS2", "space_group": "Cmc2_1", "property": "lattice thermal conductivity", "of": {"temperature_K": 300}, "method": {"name": "the phonons' Boltzmann equation with three-phonon, four-phonon and isotope scattering, and wave-like tunnelling between branches, on forces from r²SCAN+rVV10", "program": "The DFT code, phono3py 4.13 and FourPhonon 1.3, with our own scripts for the force constants", "known_error": "In our test of r²SCAN+rVV10 near 300 K on 14 crystals of layers or chains, and none of molecules, it was typically a factor of 1.4 from the measured value, and mostly too high."}, "notes": ["Se and S are ordered here on sites with like surroundings, over which a real sample may mix them at random. The conductivity is the ordered model's. Scattering by disorder is left out, so the disordered alloy's may be several times lower, above all where it mixes unlike masses.", "The conductivity is a mean over directions, for the perfect lattice as it is at 0 K, whether or not that survives to this temperature.", "The force constants were fitted to the forces in 142 randomly displaced supercells, with Born charges found by perturbation theory with r²SCAN.", "Across weak bonds the value is the least sure: in three layered crystals, other random supercells moved it by 11 to 24%, and the ratio of the best direction to the worst by up to 37%.", "The strongest bonds set the cubic forces' share, which says little of a loosely held atom.", "The carriers' medians are weighted by the heat that each mode carries, and that of the free path needn't be the product of the other two. These medians follow whichever modes still carry the heat, so more scattering can raise them.", "The carriers' speed along a direction is only its part that way, and the figures that name no direction are of the mean.", "Branches are counted from the lowest at each wavevector.", "The phonons' mesh has 918 wavevectors, and a listed mode's share of the heat is that of all its equivalent wavevectors together. The modes nearest Γ also stand for the longer waves that the mesh misses, so their shares, and those of the lowest frequencies, depend on the mesh.", "Tunnelling between branches is in the conductivity, and is left out of the shares of the heat and of the medians.", "An element's sites are numbered in the order in which the structure lists them.", "Wavevectors q are in the reciprocal axes of the conventional cell. After ≡ comes the shortest equivalent one.", "The remaining notes are on the crystal's structure and ground state.", "The gap in r²SCAN+rVV10 is typically 20 to 30% too narrow, by our tests."], "values": {"conductivity_W_per_m_K": 4.7, "conductivity_by_axis_W_per_m_K": {"a": 6.8, "b": 1.1, "c": 6.1}, "isotopically_pure_conductivity_W_per_m_K": 4.7, "conductivity_in_100_nm_grains_W_per_m_K": 2.7, "conductivity_by_axis_within_one_100_nm_grain_W_per_m_K": {"a": 4.4, "b": 0.53, "c": 3.1}, "frequency_below_which_heat_is_carried_in_100_nm_grains_cm-1": {"50%": 55, "90%": 149}, "percent_of_heat_by_the_lowest_three_branches_in_100_nm_grains": 58, "lattice_thermal_diffusivity_mm2_per_s": 2.9, "isochoric_heat_capacity_MJ_per_m3_K": 1.59, "heat_carriers": {"median_free_path_nm": 68, "median_speed_km_per_s": 2.2, "median_lifetime_ps": 27, "percent_of_heat_capacity_that_carries_half_the_heat": 0.81}, "heat_carriers_along_the_best_direction": {"median_speed_km_per_s": 1.8, "median_lifetime_ps": 16, "percent_of_heat_capacity_that_carries_half_the_heat": 1.0}, "heat_carriers_along_the_worst_direction": {"median_speed_km_per_s": 1.5, "median_lifetime_ps": 70, "percent_of_heat_capacity_that_carries_half_the_heat": 0.11}, "frequency_below_which_heat_is_carried_cm-1": {"50%": 38, "90%": 114}, "percent_of_heat_by_frequency_cm-1": {"0 to 40": 55, "40 to 60": 19, "60 to 80": 7, "80 to 100": 5, "100 to 120": 6, "120 to 140": 2, "140 to 160": 1, "160 to 180": 0, "180 to 200": 1, "over 200": 5}, "percent_of_heat_by_branch": {"1": 20, "2": 25, "3": 29, "4": 6, "5": 3, "6": 1, "7 to 30": 17}, "modes_that_carry_the_most_heat": [{"branch": 3, "at": "q = (0, 0, 1/9)", "equivalent_wavevectors": 2, "frequency_cm-1": 33, "speed_km_per_s": 5.3, "lifetime_ps": 100, "percent_of_heat": 4.8}, {"branch": 3, "at": "q = (0, 1/3, 1/9)", "equivalent_wavevectors": 4, "frequency_cm-1": 34, "speed_km_per_s": 4.9, "lifetime_ps": 61, "percent_of_heat": 4.1}, {"branch": 2, "at": "q = (1/17, 1/3, 1/9)", "equivalent_wavevectors": 8, "frequency_cm-1": 26, "speed_km_per_s": 2.9, "lifetime_ps": 70, "percent_of_heat": 2.8}, {"branch": 3, "at": "q = (1/17, 1/3, 0)", "equivalent_wavevectors": 4, "frequency_cm-1": 29, "speed_km_per_s": 4.3, "lifetime_ps": 55, "percent_of_heat": 2.7}, {"branch": 3, "at": "q = (1/17, 0, 0)", "equivalent_wavevectors": 2, "frequency_cm-1": 26, "speed_km_per_s": 4.9, "lifetime_ps": 80, "percent_of_heat": 2.6}, {"branch": 3, "at": "q = (1/17, 1/3, 1/9)", "equivalent_wavevectors": 8, "frequency_cm-1": 40, "speed_km_per_s": 4.2, "lifetime_ps": 28, "percent_of_heat": 2.5}, {"branch": 3, "at": "q = (1/17, 0, 1/9)", "equivalent_wavevectors": 4, "frequency_cm-1": 38, "speed_km_per_s": 4.6, "lifetime_ps": 34, "percent_of_heat": 2.0}, {"branch": 2, "at": "q = (1/17, 0, 1/9)", "equivalent_wavevectors": 4, "frequency_cm-1": 25, "speed_km_per_s": 3.0, "lifetime_ps": 76, "percent_of_heat": 1.9}], "heat_capacity_weighted_anharmonic_linewidth_percent_of_frequency": 1.9, "cubic_forces_at_classical_thermal_displacements_percent_of_harmonic": 18, "four_phonon_percent_of_heat_carrying_phonons_scattering": 6, "tunnelling_percent_of_conductivity": 2}, "structure": {"cell": {"a": 3.845, "b": 19.583, "c": 6.201}, "sites": [["In", "4a", 0, 0.1683, 0], ["Al", "4a", 0, 0.3818, 0.0573], ["Se", "4a", 0, 0.0615, 0.7065], ["S", "4a", 0, 0.2799, 0.2392], ["S", "4a", 0, 0.3895, 0.7003]], "relaxed_in": "r²SCAN+rVV10", "starting_structure": "a calculated one, made by putting other elements into a structure from the Materials Project or the Crystallography Open Database and relaxing it with the learned potential PET-OMat"}, "ground_state": {"method": "r²SCAN+rVV10", "program": "dft", "energy_above_hull_meV_per_atom": 29, "magnetic_order": "none"}, "notes_on_the_results": {"notes": ["The conductivity would be 7% higher without four-phonon scattering, and 2% lower in the relaxation-time approximation.", "Our own correction for the longest sound waves, which phono3py's mesh samples poorly, gives 13% of the conductivity.", "The grains' walls are taken to scatter every phonon. The conductivity in grains includes 0.08 W/(m K) of tunnelling, which was calculated again with the walls' scattering added to the modes' widths. The values by axis within one grain include tunnelling.", "By the fitted force constants, the lowest optical mode at Γ is 42 cm⁻¹, moving the atoms mostly along a, with 55% of its kinetic energy on In, 21% on Se and 16% on S (12% on S2); and the lowest mode of the waves that double the cell, at the zone-boundary point q = (1, 0, 0) ≡ (0, 1, 0), is 20 cm⁻¹, moving the atoms mostly along c, with 43% of its kinetic energy on In, 24% on Se and 23% on S (12% on S1 and 11% on S2). Under 40 cm⁻¹ the fit can be off by tens of cm⁻¹, and can hide a weak instability. A mode can be low because its atoms are heavy, so these shares needn't show which atom is held most loosely.", "A separate calculation of its harmonic spectrum, by frozen waves, found no imaginary mode at its own wavevectors."]}, "run_times": {"this_property": ["Drawing of randomly displaced supercells: 2 s on 4 vCPUs (AMD EPYC).", "r²SCAN+rVV10 single point, 146 runs: from 5 s (30 atoms, 12 k-points) to 28 s (50 atoms, 24 k-points) on 16 vCPUs, summing to 27 min.", "r²SCAN DFPT permittivity and Born charges with their ground state (10 atoms, 60 k-points, further k-points of its own for the field's response): 23 s on 16 vCPUs (AMD EPYC).", "phono3py and FourPhonon, phonon Boltzmann transport with three-phonon scattering and randomly sampled four-phonon processes, after a fit of force constants to given forces (10 atoms, 918 three-phonon q-points): 3.3 min on 16 vCPUs (Intel Xeon).", "Together these used 8.2 vCPU-hours."]}}